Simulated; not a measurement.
{"formula": "Pd4CuSb", "space_group": "Cmmm", "property": "orbital make-up of the electronic states", "method": {"name": "r²SCAN, with Löwdin's projections of the states", "program": "our DFT code", "known_error": "In our tests on 61 crystals, our DFT code and VASP agreed within 0.05 eV on a centre and 1 point on a share nine times in ten, but another choice of orbitals often changes a share by 10 to 60% of itself, and typically moves a centre by 0.1 eV, or by 0.3 for an early metal's d and 0.7 for a metal's p."}, "notes": ["Our DFT code projects the states on free atoms' orbitals, made orthogonal by Löwdin's method, and our own script averages over energy, so counts and shares are approximate.", "A shell's centre is the mean energy of the middle 80% of its filled states, over all its element's atoms, and its marks are the means around their 10% and 90% points. Its count includes its share of the bonds, so a formally empty shell has one too.", "Energies are from the Fermi level, and states are counted down to −12 eV, or −17 for Sb 5s and Sb 5p. A shell may have gaps between its marks, so its centre is a mean and needn't be a level. Weight in a distant band can pull a mark far out, and the centre too.", "Densities of states are of both spins, and are converged to about 5%, except beside narrow peaks and in dips. Those at the Fermi level are averaged over about 0.1 eV, so beside a steep edge they take in its tail.", "The rest of the states lies in shells that aren't named, such as most elements' outer s, or in no orbital, as between the atoms. Most metals' empty p shells aren't projected on, so their neighbours' counts and shares take in part of that weight.", "These states are calculated without spin–orbit coupling, which would split Sb 5p."], "structure": {"cell": {"a": 4.333, "b": 9.854, "c": 4.31}, "sites": [["Pd", "4i", 0, 0.3434, 0], ["Pd", "4j", 0, 0.1566, 0.5], ["Cu", "2a", 0, 0, 0], ["Sb", "2c", 0.5, 0, 0.5]], "relaxed_in": "r²SCAN", "starting_structure": "a calculated one from the Alexandria database"}, "values": {"filled_shells": {"Pd 4d": {"electrons_per_atom": 9.4, "centre_eV": -2.91, "lower_mark_eV": -4.9, "upper_mark_eV": -1.1}, "Cu 3d": {"electrons_per_atom": 9.8, "centre_eV": -2.37, "lower_mark_eV": -3.9, "upper_mark_eV": -1.3}, "Sb 5s": {"electrons_per_atom": 1.5, "centre_eV": -10.57, "lower_mark_eV": -11.6, "upper_mark_eV": -2.7}, "Sb 5p": {"electrons_per_atom": 3.2, "centre_eV": -5.01, "lower_mark_eV": -6.6, "upper_mark_eV": -1.1}}, "states_at_the_fermi_level_per_eV_per_atom": 0.41, "mean_states_per_eV_per_atom_in_ranges_from_the_fermi_level": {"−1.5 to 0 eV": 1.06, "−0.3 to 0 eV": 0.43, "0 to 0.3 eV": 0.36, "0 to 1.5 eV": 0.33}, "shares_at_the_fermi_level_percent": {"Pd 4d": 50, "Sb 5p": 19, "Cu 3d": 6, "Sb 5s": 3, "the rest": 21}, "states_at_the_fermi_level_per_eV_per_atom_of_its_element": {"Pd 4d": 0.31, "Cu 3d": 0.15, "Sb 5s": 0.085, "Sb 5p": 0.47}}, "ground_state": {"method": "r²SCAN", "program": "our DFT code", "energy_above_hull_meV_per_atom": 30, "magnetic_order": "none"}, "notes_on_the_results": {"notes": ["Within 1.5 eV of the Fermi level the density of states, per eV and atom and averaged over about 0.1 eV, is highest (2.12) at −1.35 eV. Within 1.5 eV of the Fermi level it is lowest (0.28) at the upper end of that range."]}, "run_times": {"this_property": ["Our DFT code, r²SCAN single point with density of states (6 atoms, 648 k-points, 4,335-point k-mesh for the density of states): 23 s on 16 vCPUs (AMD EPYC)."]}}